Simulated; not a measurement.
{"formula": "Nb3Se5Cl7", "space_group": "P2_1/m", "property": "a calculation that gave no result", "of": "relaxed structure and ground state", "method": {"name": "AM05", "program": "VASP 6.6.1", "in_general": "The crystal is relaxed with density functional theory in VASP, a plane-wave PAW code, using AM05, a GGA functional, with spin. DFT starts from a learned potential's guess (PET-MAD or PET-OMat) where that lies near the starting structure, and from the starting structure too where the guess goes far. A few collinear magnetic orders are tried wherever a moment survives, and the relaxation keeps the starting symmetry unless such an order lowers it. All this is at 0 K, for perfectly ordered crystals, without zero-point energy, spin–orbit coupling, a Hubbard U or long-range dispersion forces. VASP gives the energies, forces and stresses, and our own optimiser moves the atoms and the cell, with the stress corrected for the finite cutoff."}, "notes": ["Its times may leave out other runs that it had begun."], "structure": {"relaxed_in": null, "starting_structure": "a measured one from the Crystallography Open Database", "before_relaxation": {"space_group": "P2_1/m", "cell": {"a": 7.599, "b": 12.675, "c": 8.051, "beta": 106.27}, "sites": [["Nb", "2e", 0.0939, 0.25, 0.0223], ["Nb", "4f", 0.4767, 0.11, 0.4392], ["Se", "2e", 0.0697, 0.25, 0.7369], ["Se", "4f", 0.213, 0.5303, 0.3756], ["Se", "4f", 0.315, 0.0265, 0.657], ["Cl", "2e", 0.2108, 0.25, 0.375], ["Cl", "2e", 0.5545, 0.25, 0.6819], ["Cl", "2e", 0.6762, 0.25, 0.3532], ["Cl", "4f", 0.1094, 0.6164, 0.9596], ["Cl", "4f", 0.354, 0.1182, 0.0983]]}}, "notes_on_the_results": {"notes": ["The electrons did not reach self-consistency."]}, "run_times": {"this_calculation": ["VASP, AM05 single point (30 atoms, 8 k-points, spin-polarised, light settings): 25 min on 32 vCPUs (Intel Xeon).", "The learned potential PET-OMat, finite-difference Hessian to precondition DFT's relaxation, 2 runs (30 atoms): 10 to 12 s each on 4 vCPUs (Intel Xeon).", "VASP, AM05 relaxation, unconverged (30 atoms, 8 k-points, 26 steps): 3.4 h on 32 vCPUs (Intel Xeon).", "VASP, AM05 relaxation, with its SCF unconverged, 2 runs (30 atoms, 6 k-points): 38 min to 2.0 h each on 32 vCPUs (AMD EPYC).", "VASP, check of an input that wasn't run, unfinished: 2 s on 32 vCPUs (AMD EPYC).", "Together these used 208 vCPU-hours."]}}